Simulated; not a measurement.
{"formula": "Rb2AgGdCl6", "space_group": "Fm-3m", "property": "refractive index and optical absorption", "method": {"name": "r²SCAN+rVV10 by independent particles, moved to HSE06's gap, without excitons, local fields, phonons or spin–orbit coupling", "program": "dft", "known_error": "We have no test on magnets, and in our tests on 54 other crystals with direct gaps over 1.2 eV, it missed the refractive index measured below the gap by 3% on average."}, "notes": ["In a magnet one shift for all transitions is crude, and those within an ion's own shell, which colour many such crystals, are missing. r²SCAN+rVV10 misplaces the f levels of Gd, so the transitions from or to them are unreliable.", "The onsets rest on HSE06's gap, which is too narrow in such halides, and leave out excitons, which lower a real edge and so take back part of that error. In our tests on five, that gap lay from 1.5 eV under the measured edge of absorption to 0.3 above it.", "The remaining notes are on the crystal's structure and ground state.", "The gap of a halide in r²SCAN+rVV10 is typically 25 to 35% too narrow, by our tests.", "r²SCAN+rVV10 can choose the wrong magnetic order, or give one to a crystal that really has none."], "caution": "The crystal's structure or ground state is in some doubt; see the notes after the results.", "structure": {"cell": {"a": 10.606}, "sites": [["Rb", "8c", 0.25, 0.25, 0.25], ["Ag", "4a", 0, 0, 0], ["Gd", "4b", 0.5, 0.5, 0.5], ["Cl", "24e", 0.2515, 0, 0]], "relaxed_in": "r²SCAN+rVV10", "starting_structure": "a calculated one from the Materials Project"}, "values": {"refractive_index_at_long_wavelengths": 1.67, "electronic_permittivity": 2.78, "refractive_index_at_589_nm": 1.69, "abbe_number": 49, "onset_of_direct_absorption_at_1_per_μm_eV": 5.48, "onset_above_band_gap_eV": 0.49, "onset_of_direct_absorption_at_10_per_μm_eV": 6.47, "direct_absorption_at_589_nm_per_μm": 0, "efficiency_of_an_ideal_solar_cell_0.5_μm_thick_by_direct_absorption_percent": 0.0}, "ground_state": {"method": "r²SCAN+rVV10", "program": "dft", "energy_above_hull_meV_per_atom": 42, "magnetic_order": "ferromagnetic", "kind_of_order_is_decided_in_this_method": false}, "notes_on_the_results": {"notes": ["Every transition is moved up by 2.11 eV, which makes the least direct gap 5.29 eV, as in HSE06. The band gap in HSE06 is 4.99 eV, and without phonons nothing is absorbed between the two.", "The transition across r²SCAN+rVV10's least direct gap, at L, is forbidden or nearly so: its Kane energy 2|p|²/m is under 0.01 eV. The first transition at that point whose mean Kane energy is 1 eV or more lies 2.43 eV higher.", "Up to 12 eV, the mean ε₂, smoothed by 0.1 eV, has 5 peaks, of which the lowest in energy and the most prominent are 0.32 at 5.8 eV, 1.4 at 7.7 eV, 4.1 at 9.1 eV and 3.6 at 10.9 eV.", "The remaining notes are on the crystal's structure and ground state.", "The magnetic order is undecided, since the lowest states are too close to rank with confidence. The spins lie 7.5 Å or more apart and hardly couple, so they would be paramagnetic at all but the lowest temperatures."]}, "run_times": {"this_property": ["HSE06 single point with band energies (10 atoms, 16 k-points, bands at 2 k-points, spin-polarised): 13 s on 16 vCPUs (AMD EPYC).", "r²SCAN+rVV10 single point with independent-particle optics (10 atoms, 128 k-points, 117 bands, k·p interpolation between the k-points, spin-polarised): 83 s on 4 vCPUs (Intel Xeon).", "r²SCAN+rVV10 single point with independent-particle optics (10 atoms, 128 k-points, 1 k-point for the optics, 35 empty bands, spin-polarised): 72 s on 4 vCPUs (Intel Xeon).", "Together these used 14 vCPU-minutes."]}}